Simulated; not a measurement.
{"formula": "K2UBr5", "space_group": "Pnma", "property": "infrared spectrum", "method": {"name": "r²SCAN+U (U = 1 eV on uranium), from the harmonic vibrations at Γ and the Born charges, with those charges from Berry phases, and with the electronic permittivity in PBEsol+U (U = 4 eV on uranium)", "program": "dft", "known_error": "In our tests of r²SCAN on 200 measured infrared and Raman lines of 41 crystals, half of the frequencies were within 1.6% and nine in ten within 7%, soft ones worst, but no intensity was compared with a measurement; none of those tests was on a magnet."}, "notes": ["By symmetry, the optical modes are 14Ag + 10B1g + 14B2g + 10B3g, seen in Raman spectra alone; 13B1u + 9B2u + 13B3u, seen in infrared spectra alone; and 10Au, seen in neither.", "Only a few kinds of bond are examined in naming a mode's motion, so it may also stretch others.", "The lines are at their harmonic, transverse frequencies. Stability away from Γ wasn't calculated. Intensities are areas, averaged over directions and for a mole of the formula as it's written. A relative one has the largest as 100, and is null where symmetry forbids the line. Brackets give the direction of the field that is absorbed. Only the main shares of the kinetic energy are given.", "The values leave out spin–orbit coupling.", "The remaining notes are on the crystal's structure and ground state.", "The ground state's moments on uranium are the spins alone, without the orbital moments that spin–orbit coupling brings. The real moments on uranium, and their order, may be quite different, or they may vanish.", "In our tests on UO₂, CeO₂ and CeF₃, the gap in r²SCAN+U was about 1 to 3 eV too narrow (against the measured gaps in Chen and Kaltsoyannis, J. Phys. Chem. C 126, 11426, 2022; Lukens et al., Chemical Science, 2023; and Itoh et al., Journal of Luminescence, 2009).", "With spin–orbit coupling a gap in r²SCAN+U is usually too narrow, so it needn't be nearer the real one than the gap without.", "r²SCAN+U can choose the wrong magnetic order, or give one to a crystal that really has none."], "caution": "The crystal's structure or ground state is in some doubt; see the notes after the results.", "structure": {"cell": {"a": 13.426, "b": 9.245, "c": 8.486}, "sites": [["K", "8d", 0.1715, 0.0042, 0.0525], ["U", "4c", 0.0044, 0.25, 0.5749], ["Br", "4c", 0.006, 0.25, 0.9315], ["Br", "4c", 0.182, 0.25, 0.3681], ["Br", "4c", 0.2908, 0.25, 0.8333], ["Br", "8d", 0.0802, 0.5441, 0.6685]], "relaxed_in": "r²SCAN+U (U = 1 eV on uranium)", "starting_structure": "a calculated one from the Materials Project"}, "values": {"infrared_active_lines": 35, "strongest_line_cm-1": 117, "its_intensity_km_per_mol": 194, "total_intensity_km_per_mol": 707, "highest_polar_longitudinal_frequency_cm-1": 165, "lines": [{"frequency_cm-1": 28, "symmetry": "B3u (∥ a)", "relative_intensity": 0, "raman_active": false, "kinetic_energy": "Br 53%, U 45%"}, {"frequency_cm-1": 29, "symmetry": "Au", "relative_intensity": null, "raman_active": false, "kinetic_energy": "U 55%, Br 44%"}, {"frequency_cm-1": 32, "symmetry": "Ag", "relative_intensity": null, "raman_active": true, "kinetic_energy": "Br 76%, K 23%"}, {"frequency_cm-1": 33, "symmetry": "B1u (∥ c)", "relative_intensity": 0, "raman_active": false, "kinetic_energy": "Br 51%, U 45%"}, {"frequency_cm-1": 37, "symmetry": "B3g", "relative_intensity": null, "raman_active": true, "kinetic_energy": "Br 81%"}, {"frequency_cm-1": 40, "symmetry": "B2g", "relative_intensity": null, "raman_active": true, "kinetic_energy": "Br 51%, U 46%"}, {"frequency_cm-1": 40, "symmetry": "B1g", "relative_intensity": null, "raman_active": true, "kinetic_energy": "Br 90%"}, {"frequency_cm-1": 42, "symmetry": "Au", "relative_intensity": null, "raman_active": false, "kinetic_energy": "Br 91%"}, {"frequency_cm-1": 45, "symmetry": "B2u (∥ b)", "relative_intensity": 0, "raman_active": false, "kinetic_energy": "Br 91%"}, {"frequency_cm-1": 46, "symmetry": "Ag", "relative_intensity": null, "raman_active": true, "kinetic_energy": "U 52%, Br 46%"}, {"frequency_cm-1": 52, "symmetry": "B3u (∥ a)", "relative_intensity": 5, "raman_active": false, "kinetic_energy": "Br 80%, K 16%"}, {"frequency_cm-1": 52, "symmetry": "B2g", "relative_intensity": null, "raman_active": true, "kinetic_energy": "Br 61%, U 38%"}, {"frequency_cm-1": 52, "symmetry": "B3g", "relative_intensity": null, "raman_active": true, "kinetic_energy": "Br 77%, K 22%"}, {"frequency_cm-1": 54, "symmetry": "Ag", "relative_intensity": null, "raman_active": true, "kinetic_energy": "U 58%, Br 39%"}, {"frequency_cm-1": 54, "symmetry": "B2u (∥ b)", "relative_intensity": 1, "raman_active": false, "kinetic_energy": "Br 43%, U 33%, K 24%"}, {"frequency_cm-1": 55, "symmetry": "B3g", "relative_intensity": null, "raman_active": true, "kinetic_energy": "Br 70%, K 17%"}, {"frequency_cm-1": 56, "symmetry": "B2g", "relative_intensity": null, "raman_active": true, "kinetic_energy": "Br 69%, U 29%"}, {"frequency_cm-1": 58, "symmetry": "B1u (∥ c)", "relative_intensity": 2, "raman_active": false, "kinetic_energy": "Br 66%, K 23%"}, {"frequency_cm-1": 60, "symmetry": "B1g", "relative_intensity": null, "raman_active": true, "kinetic_energy": "Br 67%, K 18%"}, {"frequency_cm-1": 62, "symmetry": "Au", "relative_intensity": null, "raman_active": false, "kinetic_energy": "Br 49%, K 48%"}, {"frequency_cm-1": 63, "symmetry": "B1u (∥ c)", "relative_intensity": 0, "raman_active": false, "kinetic_energy": "Br 67%, K 25%"}, {"frequency_cm-1": 66, "symmetry": "B2g", "relative_intensity": null, "raman_active": true, "kinetic_energy": "Br 71%, U 20%"}, {"frequency_cm-1": 66, "symmetry": "B1g", "relative_intensity": null, "raman_active": true, "kinetic_energy": "Br 66%, K 30%"}, {"frequency_cm-1": 67, "symmetry": "Au", "relative_intensity": null, "raman_active": false, "kinetic_energy": "Br 82%"}, {"frequency_cm-1": 67, "symmetry": "B2u (∥ b)", "relative_intensity": 2, "raman_active": false, "kinetic_energy": "Br 73%, K 27%"}, {"frequency_cm-1": 67, "symmetry": "B3u (∥ a)", "relative_intensity": 0, "raman_active": false, "kinetic_energy": "Br 93%"}, {"frequency_cm-1": 70, "symmetry": "B3g", "relative_intensity": null, "raman_active": true, "kinetic_energy": "Br 48%, K 30%, U 22%"}, {"frequency_cm-1": 71, "symmetry": "B1g", "relative_intensity": null, "raman_active": true, "kinetic_energy": "K 75%, Br 24%"}, {"frequency_cm-1": 71, "symmetry": "Ag", "relative_intensity": null, "raman_active": true, "kinetic_energy": "Br 77%, K 22%"}, {"frequency_cm-1": 71, "symmetry": "B1g", "relative_intensity": null, "raman_active": true, "kinetic_energy": "Br 72%, U 26%"}, {"frequency_cm-1": 74, "symmetry": "Ag", "relative_intensity": null, "raman_active": true, "kinetic_energy": "Br 68%, U 27%"}, {"frequency_cm-1": 74, "symmetry": "B3u (∥ a)", "relative_intensity": 4, "raman_active": false, "kinetic_energy": "Br 53%, U 25%, K 22%"}, {"frequency_cm-1": 76, "symmetry": "Au", "relative_intensity": null, "raman_active": false, "kinetic_energy": "Br 52%, K 47%"}, {"frequency_cm-1": 76, "symmetry": "B2g", "relative_intensity": null, "raman_active": true, "kinetic_energy": "Br 86%"}, {"frequency_cm-1": 79, "symmetry": "B1u (∥ c)", "relative_intensity": 0, "raman_active": false, "kinetic_energy": "Br 69%, K 19%"}, {"frequency_cm-1": 81, "symmetry": "B1u (∥ c)", "relative_intensity": 10, "raman_active": false, "kinetic_energy": "Br 76%, K 23%"}, {"frequency_cm-1": 81, "symmetry": "B2u (∥ b)", "relative_intensity": 0, "raman_active": false, "kinetic_energy": "Br 78%, K 21%"}, {"frequency_cm-1": 81, "symmetry": "B3g", "relative_intensity": null, "raman_active": true, "kinetic_energy": "Br 57%, K 41%"}, {"frequency_cm-1": 81, "symmetry": "Ag", "relative_intensity": null, "raman_active": true, "kinetic_energy": "Br 61%, K 33%"}, {"frequency_cm-1": 82, "symmetry": "Au", "relative_intensity": null, "raman_active": false, "kinetic_energy": "K 61%, Br 33%"}, {"frequency_cm-1": 87, "symmetry": "Ag", "relative_intensity": null, "raman_active": true, "kinetic_energy": "K 52%, Br 48%"}, {"frequency_cm-1": 87, "symmetry": "B1u (∥ c)", "relative_intensity": 21, "raman_active": false, "kinetic_energy": "K 59%, Br 39%"}, {"frequency_cm-1": 89, "symmetry": "B2u (∥ b)", "relative_intensity": 7, "raman_active": false, "kinetic_energy": "K 68%, Br 31%"}, {"frequency_cm-1": 91, "symmetry": "B1g", "relative_intensity": null, "raman_active": true, "kinetic_energy": "Br 79%, U 17%"}, {"frequency_cm-1": 92, "symmetry": "B2u (∥ b)", "relative_intensity": 16, "raman_active": false, "kinetic_energy": "K 63%, Br 34%"}, {"frequency_cm-1": 93, "symmetry": "B3g", "relative_intensity": null, "raman_active": true, "kinetic_energy": "Br 61%, U 20%, K 19%"}, {"frequency_cm-1": 93, "symmetry": "B2g", "relative_intensity": null, "raman_active": true, "kinetic_energy": "K 55%, Br 43%"}, {"frequency_cm-1": 95, "symmetry": "B3u (∥ a)", "relative_intensity": 4, "raman_active": false, "kinetic_energy": "Br 77%, K 18%"}, {"frequency_cm-1": 97, "symmetry": "B2g", "relative_intensity": null, "raman_active": true, "kinetic_energy": "K 51%, Br 46%"}, {"frequency_cm-1": 98, "symmetry": "Au", "relative_intensity": null, "raman_active": false, "kinetic_energy": "Br 71%, K 29%"}, {"frequency_cm-1": 99, "symmetry": "B3u (∥ a)", "relative_intensity": 2, "raman_active": false, "kinetic_energy": "K 58%, Br 41%"}, {"frequency_cm-1": 101, "symmetry": "Ag", "relative_intensity": null, "raman_active": true, "kinetic_energy": "K 56%, Br 44%"}, {"frequency_cm-1": 102, "symmetry": "B3u (∥ a)", "relative_intensity": 43, "raman_active": false, "kinetic_energy": "K 58%, Br 40%"}, {"frequency_cm-1": 103, "symmetry": "B1g", "relative_intensity": null, "raman_active": true, "kinetic_energy": "K 92%"}, {"frequency_cm-1": 104, "symmetry": "B3g", "relative_intensity": null, "raman_active": true, "kinetic_energy": "K 65%, Br 35%"}, {"frequency_cm-1": 105, "symmetry": "B1u (∥ c)", "relative_intensity": 4, "raman_active": false, "kinetic_energy": "Br 67%, K 29%"}, {"frequency_cm-1": 105, "symmetry": "B2u (∥ b)", "relative_intensity": 0, "raman_active": false, "kinetic_energy": "Br 84%"}, {"frequency_cm-1": 105, "symmetry": "B1g", "relative_intensity": null, "raman_active": true, "kinetic_energy": "K 63%, Br 36%"}, {"frequency_cm-1": 105, "symmetry": "Au", "relative_intensity": null, "raman_active": false, "kinetic_energy": "Br 57%, K 42%"}, {"frequency_cm-1": 108, "symmetry": "Ag", "relative_intensity": null, "raman_active": true, "kinetic_energy": "Br 59%, K 40%"}, {"frequency_cm-1": 111, "symmetry": "B2g", "relative_intensity": null, "raman_active": true, "kinetic_energy": "Br 87%", "motion": "stretches U–Br"}, {"frequency_cm-1": 112, "symmetry": "Au", "relative_intensity": null, "raman_active": false, "kinetic_energy": "Br 45%, K 43%"}, {"frequency_cm-1": 113, "symmetry": "B1u (∥ c)", "relative_intensity": 4, "raman_active": false, "kinetic_energy": "Br 91%", "motion": "stretches U–Br"}, {"frequency_cm-1": 114, "symmetry": "B3g", "relative_intensity": null, "raman_active": true, "kinetic_energy": "K 78%, Br 22%"}, {"frequency_cm-1": 114, "symmetry": "B1u (∥ c)", "relative_intensity": 24, "raman_active": false, "kinetic_energy": "Br 52%, K 48%"}, {"frequency_cm-1": 115, "symmetry": "B3u (∥ a)", "relative_intensity": 4, "raman_active": false, "kinetic_energy": "Br 90%", "motion": "stretches U–Br"}, {"frequency_cm-1": 117, "symmetry": "B2u (∥ b)", "relative_intensity": 100, "raman_active": false, "kinetic_energy": "K 43%, Br 42%", "motion": "stretches U–Br"}, {"frequency_cm-1": 118, "symmetry": "B2g", "relative_intensity": null, "raman_active": true, "kinetic_energy": "Br 58%, K 41%"}, {"frequency_cm-1": 118, "symmetry": "Ag", "relative_intensity": null, "raman_active": true, "kinetic_energy": "Br 82%, K 17%", "motion": "stretches U–Br"}, {"frequency_cm-1": 123, "symmetry": "B2g", "relative_intensity": null, "raman_active": true, "kinetic_energy": "K 67%, Br 30%"}, {"frequency_cm-1": 124, "symmetry": "Au", "relative_intensity": null, "raman_active": false, "kinetic_energy": "Br 76%, U 16%", "motion": "stretches U–Br"}, {"frequency_cm-1": 124, "symmetry": "B3u (∥ a)", "relative_intensity": 6, "raman_active": false, "kinetic_energy": "Br 67%, K 24%"}, {"frequency_cm-1": 124, "symmetry": "B1g", "relative_intensity": null, "raman_active": true, "kinetic_energy": "Br 86%", "motion": "stretches U–Br"}, {"frequency_cm-1": 125, "symmetry": "B1u (∥ c)", "relative_intensity": 32, "raman_active": false, "kinetic_energy": "Br 68%, K 20%", "motion": "stretches U–Br"}, {"frequency_cm-1": 125, "symmetry": "Ag", "relative_intensity": null, "raman_active": true, "kinetic_energy": "Br 56%, K 31%"}, {"frequency_cm-1": 126, "symmetry": "B2u (∥ b)", "relative_intensity": 5, "raman_active": false, "kinetic_energy": "Br 67%, K 22%", "motion": "stretches U–Br"}, {"frequency_cm-1": 126, "symmetry": "B3g", "relative_intensity": null, "raman_active": true, "kinetic_energy": "Br 80%", "motion": "stretches U–Br"}, {"frequency_cm-1": 130, "symmetry": "B3u (∥ a)", "relative_intensity": 31, "raman_active": false, "kinetic_energy": "Br 45%, K 30%, U 25%", "motion": "stretches U–Br"}, {"frequency_cm-1": 130, "symmetry": "B2g", "relative_intensity": null, "raman_active": true, "kinetic_energy": "Br 90%", "motion": "stretches U–Br"}, {"frequency_cm-1": 133, "symmetry": "B1u (∥ c)", "relative_intensity": 17, "raman_active": false, "kinetic_energy": "Br 43%, K 30%, U 27%", "motion": "stretches U–Br"}, {"frequency_cm-1": 133, "symmetry": "B3u (∥ a)", "relative_intensity": 3, "raman_active": false, "kinetic_energy": "Br 67%, K 19%", "motion": "stretches U–Br"}, {"frequency_cm-1": 135, "symmetry": "Ag", "relative_intensity": null, "raman_active": true, "kinetic_energy": "Br 76%, U 19%", "motion": "stretches U–Br"}, {"frequency_cm-1": 137, "symmetry": "B2g", "relative_intensity": null, "raman_active": true, "kinetic_energy": "Br 87%", "motion": "stretches U–Br"}, {"frequency_cm-1": 139, "symmetry": "B3g", "relative_intensity": null, "raman_active": true, "kinetic_energy": "Br 69%, U 31%", "motion": "stretches U–Br"}, {"frequency_cm-1": 140, "symmetry": "B1g", "relative_intensity": null, "raman_active": true, "kinetic_energy": "Br 71%, U 28%", "motion": "stretches U–Br"}, {"frequency_cm-1": 140, "symmetry": "Ag", "relative_intensity": null, "raman_active": true, "kinetic_energy": "Br 73%, U 21%", "motion": "stretches U–Br"}, {"frequency_cm-1": 142, "symmetry": "B3u (∥ a)", "relative_intensity": 12, "raman_active": false, "kinetic_energy": "Br 62%, U 27%", "motion": "stretches U–Br"}, {"frequency_cm-1": 144, "symmetry": "Ag", "relative_intensity": null, "raman_active": true, "kinetic_energy": "Br 94%", "motion": "stretches U–Br"}, {"frequency_cm-1": 144, "symmetry": "B2g", "relative_intensity": null, "raman_active": true, "kinetic_energy": "Br 46%, U 32%, K 23%", "motion": "stretches U–Br"}, {"frequency_cm-1": 150, "symmetry": "B2g", "relative_intensity": null, "raman_active": true, "kinetic_energy": "Br 74%, K 23%", "motion": "stretches U–Br"}, {"frequency_cm-1": 153, "symmetry": "B1u (∥ c)", "relative_intensity": 2, "raman_active": false, "kinetic_energy": "Br 93%", "motion": "stretches U–Br"}, {"frequency_cm-1": 156, "symmetry": "B3u (∥ a)", "relative_intensity": 0, "raman_active": false, "kinetic_energy": "Br 74%, K 20%", "motion": "stretches U–Br"}, {"frequency_cm-1": 159, "symmetry": "B1u (∥ c)", "relative_intensity": 0, "raman_active": false, "kinetic_energy": "Br 62%, U 33%", "motion": "stretches U–Br"}]}, "ground_state": {"method": "r²SCAN+U", "program": "dft", "energy_above_hull_meV_per_atom": 0, "magnetic_order": "ferromagnetic", "kind_of_order_is_decided_in_this_method": false}, "notes_on_the_results": {"notes": ["HSE06 gave no electronic permittivity. The electrons, or their response, did not reach self-consistency. So PBEsol stood in for HSE06, with a U of 4 eV on uranium. In our tests PBEsol+U's value was 8 to 34% above HSE06's in seven magnets, and 81% in one with a narrow gap, so it doesn't compare well with another crystal's in HSE06.", "The Born charges, as means over directions and each element's atoms, are 1.24 for K, 3.63 for U and −1.22 for Br. A line's dipole needn't follow from the mean Born charges, since their principal values run from −1.92 to −0.63 for Br.", "The remaining notes are on the crystal's structure and ground state.", "The magnetic order is undecided, since the lowest states are too close to rank with confidence.", "The ground state's band edges weren't searched for again with spin–orbit coupling, so its gap with that may be too wide."]}, "run_times": {"this_property": ["r²SCAN+U finite-difference Γ-point phonons with their ground state (32 atoms, 18 k-points, spin-polarised): 80 min on 16 vCPUs (AMD EPYC).", "r²SCAN+U single point with Berry-phase polarisation, 29 runs (32 atoms, 48 k-points, spin-polarised): 6.3 to 19 min each on 16 vCPUs, summing to 6.0 h.", "HSE06 single point (32 atoms, 8 k-points, spin-polarised): 35 min on 16 vCPUs (AMD EPYC).", "HSE06 DFPT permittivity and Born charges with their ground state, stopped by an error, 2 runs (32 atoms, 8 k-points, spin-polarised): 5.3 to 5.4 h each on 32 vCPUs (Intel Xeon).", "PBEsol+U single point, with its SCF unconverged (32 atoms, 12 k-points, spin-polarised): 6.3 min on 4 vCPUs (AMD EPYC).", "PBEsol+U single point, 2 runs (32 atoms, spin-polarised): 33 s (36 k-points) and 2.9 min (12 k-points) on 16 vCPUs (AMD EPYC).", "PBEsol+U single point (32 atoms, 12 k-points, spin-polarised): 92 s on 4 vCPUs (AMD EPYC).", "PBEsol+U search for the lowest filling of the orbitals (32 atoms, 4 k-points, spin-polarised, light settings): 9.7 min on 4 vCPUs (AMD EPYC).", "PBEsol+U single point with band energies, 2 runs (32 atoms, 36 k-points, spin-polarised): 2.4 min (bands at 39 k-points) and 11 min (bands at 76 k-points) on 16 vCPUs (Intel Xeon).", "PBEsol+U DFPT permittivity and Born charges with their ground state (32 atoms, 12 k-points, 48-point k-mesh for the field's response in a reduced basis, spin-polarised): 6.8 min on 16 vCPUs (AMD EPYC).", "Together these used 474 vCPU-hours."]}}